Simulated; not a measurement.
{"formula": "Pd3Pt", "space_group": "I4/mmm", "property": "relaxed structure and formation energy", "method": {"name": "r²SCAN", "program": "dft", "known_error": "On alloys and other crystals with few anions or none in our tests, it missed measured formation enthalpies by 0.05 eV per atom and volumes by 1.5% on average. Its competing phases and elements may have used any of our builds. Put on one zero, their energies agreed within 0.13 meV per atom in nine of ten, but about one magnetic run in fifty ended in another state."}, "notes": ["A learned potential took the relaxation's first steps, and DFT finished it. No distortion of lower symmetry was looked for, except any that an order of spins or orbitals brings, so the crystal may be unstable against one.", "The values with spin–orbit coupling rest on a further run, with no atom moved and the spins started along c. All the others leave it out.", "The hull is built from a list of measured and predicted phases of these elements, in the same method. Most of those were relaxed by a learned potential and then loosely by DFT, which in a few left the potential's cell as it was.", "In our tests the cohesive energies of 22 transition metals missed by 0.4 eV per atom on average, and a compound carries its elements' errors in proportion.", "The states at the Fermi level are averaged over about 0.1 eV.", "A label such as Pd1 counts that element's sites, in the structure's order.", "The formation energy is relative to fcc Pd (ferromagnetic in r²SCAN, unlike the real metal; the moments lower that metal by about 10 meV per Pd atom) and fcc Pt.", "The magnetic orders were compared without spin–orbit coupling, which is strong on Pt, and can change which is lowest."], "caution": "Some of these results are doubtful; see the notes after them.", "values": {"formation_energy_eV_per_atom": -0.021, "energy_above_hull_meV_per_atom": 4, "cohesive_energy_eV_per_atom": 4.52, "band_gap_eV": 0.0, "states_at_fermi_level_per_eV_per_atom": 1.17, "unenhanced_sommerfeld_coefficient_mJ_per_K2_per_mol_of_atoms": 2.76, "density_g_per_cm3": 14.2, "volume_Å3_per_atom": 15.03, "magnetic_order": "ferromagnetic", "kind_of_order_is_decided_in_this_method": true, "net_moment_μB_per_formula_unit": 1.79, "formation_energy_with_spin_orbit_eV_per_atom": -0.026, "band_gap_with_spin_orbit_eV": 0.0, "states_at_fermi_level_with_spin_orbit_per_eV_per_atom": 1.39, "dimensions_of_bonding": 3, "is_polar": false, "nearest_neighbours_Å": {"Pd–Pd": 2.77, "Pd–Pt": 2.77}, "neighbours": {"Pd1": "4 Pt at 2.77 Å and 8 Pd at 2.77 Å [cuboctahedron]", "Pd2": "8 Pd at 2.77 Å and 4 Pt at 2.77 Å [cuboctahedron]", "Pt": "12 Pd at 2.77 Å [cuboctahedron]"}, "shortest_distances_of_other_pairs_Å": {"Pt–Pt": 3.92}, "lowest_mixture_of_other_formulas": [{"formula": "Pd7Pt", "space_group": "Fm-3m", "share_of_atoms": 0.5, "formation_energy_eV_per_atom": -0.015, "structure_is_from": "Alexandria"}, {"formula": "Pd5Pt3", "space_group": "R-3m", "share_of_atoms": 0.5, "formation_energy_eV_per_atom": -0.035, "structure_is_from": "Alexandria"}], "energy_above_that_mixture_meV_per_atom": 4}, "structure": {"cell": {"a": 3.916, "c": 7.842}, "sites": [["Pd", "2a", 0, 0, 0], ["Pd", "4d", 0, 0.5, 0.25], ["Pt", "2b", 0, 0, 0.5]], "relaxed_in": "r²SCAN", "before_relaxation": {"source": "a calculated one from the Alexandria database", "space_group": "I4/mmm", "cell": {"a": 3.957, "c": 7.879}, "sites": [["Pd", "2a", 0, 0, 0], ["Pd", "4d", 0, 0.5, 0.25], ["Pt", "2b", 0, 0, 0.5]]}}, "notes_on_the_results": {"notes": ["Another structure of this formula, one built by analogy with a form of LiPd₃, in space group Cmmm, lies 5 meV per atom below the crystal, which counts as a tie, and has nearly the same volume.", "The relaxed crystal is itself among the listed phases, one built by analogy with a form of Ni₃Pt.", "DFT often gives a metal weak moments that the real one lacks, so this one's may not be real.", "Spin–orbit coupling's change in the states at the Fermi level is so large that it may come from a sharp peak in the density of states, and is then unreliable."]}, "run_times": {"relaxation_and_ground_state": ["The learned potential PET-MAD, first guess at the structure, which DFT may not use (4 atoms): 13 s on 4 vCPUs (AMD EPYC).", "r²SCAN single point, 15 runs: from 4 s (4 atoms, 800 k-points, light settings) to 19 s (8 atoms, 432 k-points, spin-polarised, light settings) on 4 vCPUs, summing to 3.0 min.", "r²SCAN single point, 2 runs (8 atoms, 432 k-points, spin-polarised, light settings): 6 to 10 s each on 16 vCPUs (AMD EPYC).", "r²SCAN relaxation (4 atoms, 600 k-points, spin-polarised, 5 steps): 13 s on 4 vCPUs (AMD EPYC).", "r²SCAN relaxation, 2 runs (4 atoms, 3,456 k-points): 9 s (6 steps) and 17 s (spin-polarised, 4 steps) on 16 vCPUs (AMD EPYC).", "r²SCAN single point with band energies (4 atoms, 3,456 k-points, bands at 301 k-points, spin-polarised): 13 s on 16 vCPUs (AMD EPYC).", "r²SCAN single point with density of states (4 atoms, 15×15×15 k-mesh, spin-polarised): 16 s on 16 vCPUs (Intel Xeon).", "r²SCAN+SOC single point with density of states (4 atoms, 15×15×15 k-mesh): 29 s on 16 vCPUs (Intel Xeon).", "Together these used 40 vCPU-minutes."]}}